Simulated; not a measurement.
{"material": "amorphous Y₀.₇Al₀.₃O₁.₅ on GaN", "family": "amorphous insulators on GaN and silicon carbide", "design": {"channel": "GaN", "host": "Y", "guest": "Al", "share": 0.3, "nitrogen": 0}, "what": "one periodic stack of amorphous Y₀.₇Al₀.₃O₁.₅ and GaN(0001), with two interfaces", "formula": "Al13Ga120Y31H18N120O75", "method": "Quenched from the melt with the learned potential PET-MAD, and partly relaxed in r²SCAN with the channel's inner planes held. The barriers use this stack's line-up, HSE06 edges for the channel, and dielectric-dependent PBE0 edges for the vibrating glass. The channel is two mirrored halves, whose backs are capped with hydrogen and face each other across a gap.", "check_against_measurements": {"summary": "Barriers for holes were compared with 18 photoemission values from three groups, mostly of simple oxides on GaN. A change of insulator within one group's values was 0.63 eV off, against 1.03 eV for predicting no change, but among the metal oxides alone it was hardly better than predicting no change. Barriers for electrons failed the same check (1.6 eV off, no better than no change), and oxynitrides, the interface's own dipole and the other properties are unchecked.", "properties": {"barrier for holes": {"bar": "missed, with an error in a change of 0.63 eV, where 0.5 was allowed and predicting no change gives 1.03", "least_change_taken_as_resolved": "0.65 eV"}}, "failed": {"barrier for electrons": "an error in a change of 1.63 eV, against a bar of 0.50 and 1.60 for predicting no change"}}, "known_limit": "Against 12 measured cases on GaN and SiC, ten of this method's conduction edges were within about 0.8 eV, as often high as low. MgO's was about 3 eV too low, and that of an oxide of Al and Ti 1.5 eV too high. So a change in the barrier for electrons between insulators was no better than predicting none.", "caveats": ["By our own rule, a cell is partly crystallised if its cations' strongest Bragg peak is over half a perfect crystal's. Glassy ones have 0.15 to 0.4 of it, and some lie between.", "The hybrid's gaps of these glasses can miss those of real films by about 2 eV either way. Silica's is 9.9 eV against a measured 8.9 (Afanas'ev and Stesmans, 2000), and MgO's barriers on GaN are 2.3 eV for holes and 0.1 for electrons, against a measured 1.2 and 2.8 (Supardan and colleagues, 2019)."], "quench_ps": 13.8, "partly_crystallised": false, "strongest_bragg_peak_of_the_cations": 0.207, "barriers_ev": {"electrons": 1.624, "holes": 1.099}, "r2scan_gap_at_one_k_point_ev": 2.423, "largest_force_left_ev_angstrom": 0.077, "structure_from_learned_potential": {"lattice_angstrom": [[9.567, 5.524, 0.0], [-9.567, 5.524, 0.0], [0.0, 0.0, 46.036]], "sites_fractional": [["Ga", 0.9989, 0.5038, 0.608], ["Ga", 0.1674, 0.834, 0.6105], ["Ga", 0.002, 0.0036, 0.6111], ["Ga", 0.1715, 0.3382, 0.6098], ["Ga", 0.34, 0.6706, 0.6075], ["Ga", 0.3354, 0.1735, 0.6095], ["Ga", 0.5045, 0.5047, 0.6074], ["Ga", 0.6708, 0.8408, 0.6079], ["Ga", 0.4996, 0.0004, 0.6118], ["Ga", 0.6652, 0.3387, 0.6117], ["Ga", 0.837, 0.6693, 0.6055], ["Ga", 0.8324, 0.1665, 0.6114], ["N", 0.1699, 0.6699, 0.5957], ["N", 0.3335, 0.002, 0.5973], ["N", 0.1666, 0.17, 0.5959], ["N", 0.3364, 0.5022, 0.5946], ["N", 0.5039, 0.84, 0.595], ["N", 0.5014, 0.3365, 0.595], ["N", 0.6703, 0.6723, 0.5941], ["N", 0.8389, 0.0067, 0.5955], ["N", 0.6661, 0.1692, 0.5975], ["N", 0.8309, 0.4988, 0.5944], ["N", 0.0052, 0.8387, 0.5954], ["N", 0.0004, 0.3351, 0.5969], ["Ga", 0.167, 0.6675, 0.553], ["Ga", 0.3337, 0.0002, 0.5539], ["Ga", 0.1665, 0.167, 0.5535], ["Ga", 0.3334, 0.4997, 0.5526], ["Ga", 0.5009, 0.835, 0.5528], ["Ga", 0.5006, 0.3334, 0.553], ["Ga", 0.6667, 0.6674, 0.5522], ["Ga", 0.8348, 0.0016, 0.5533], ["Ga", 0.6666, 0.167, 0.5544], ["Ga", 0.8321, 0.4985, 0.5525], ["Ga", 0.0016, 0.8352, 0.553], ["Ga", 0.9997, 0.3327, 0.5537], ["N", 0.0, 0.5, 0.5392], ["N", 0.1667, 0.8333, 0.5392], ["N", 0.0, 0.0, 0.5392], ["N", 0.1667, 0.3333, 0.5392], ["N", 0.3333, 0.6667, 0.5392], ["N", 0.3333, 0.1667, 0.5392], ["N", 0.5, 0.5, 0.5392], ["N", 0.6667, 0.8333, 0.5392], ["N", 0.5, 0.0, 0.5392], ["N", 0.6667, 0.3333, 0.5392], ["N", 0.8333, 0.6667, 0.5392], ["N", 0.8333, 0.1667, 0.5392], ["Ga", 0.0, 0.5, 0.4966], ["Ga", 0.1667, 0.8333, 0.4966], ["Ga", 0.0, 0.0, 0.4966], ["Ga", 0.1667, 0.3333, 0.4966], ["Ga", 0.3333, 0.6667, 0.4966], ["Ga", 0.3333, 0.1667, 0.4966], ["Ga", 0.5, 0.5, 0.4966], ["Ga", 0.6667, 0.8333, 0.4966], ["Ga", 0.5, 0.0, 0.4966], ["Ga", 0.6667, 0.3333, 0.4966], ["Ga", 0.8333, 0.6667, 0.4966], ["Ga", 0.8333, 0.1667, 0.4966], ["N", 0.1667, 0.6667, 0.4827], ["N", 0.3333, 1.0, 0.4827], ["N", 0.1667, 0.1667, 0.4827], ["N", 0.3333, 0.5, 0.4827], ["N", 0.5, 0.8333, 0.4827], ["N", 0.5, 0.3333, 0.4827], ["N", 0.6667, 0.6667, 0.4827], ["N", 0.8333, 1.0, 0.4827], ["N", 0.6667, 0.1667, 0.4827], ["N", 0.8333, 0.5, 0.4827], ["N", 0.0, 0.8333, 0.4827], ["N", 1.0, 0.3333, 0.4827], ["Ga", 0.1667, 0.6667, 0.4402], ["Ga", 0.3333, 1.0, 0.4402], ["Ga", 0.1667, 0.1667, 0.4402], ["Ga", 0.3333, 0.5, 0.4402], ["Ga", 0.5, 0.8333, 0.4402], ["Ga", 0.5, 0.3333, 0.4402], ["Ga", 0.6667, 0.6667, 0.4402], ["Ga", 0.8333, 1.0, 0.4402], ["Ga", 0.6667, 0.1667, 0.4402], ["Ga", 0.8333, 0.5, 0.4402], ["Ga", 0.0, 0.8333, 0.4402], ["Ga", 1.0, 0.3333, 0.4402], ["N", 0.0, 0.5, 0.4263], ["N", 0.1667, 0.8333, 0.4263], ["N", 0.0, 0.0, 0.4263], ["N", 0.1667, 0.3333, 0.4263], ["N", 0.3333, 0.6667, 0.4263], ["N", 0.3333, 0.1667, 0.4263], ["N", 0.5, 0.5, 0.4263], ["N", 0.6667, 0.8333, 0.4263], ["N", 0.5, 0.0, 0.4263], ["N", 0.6667, 0.3333, 0.4263], ["N", 0.8333, 0.6667, 0.4263], ["N", 0.8333, 0.1667, 0.4263], ["Ga", 0.0, 0.5, 0.3838], ["Ga", 0.1667, 0.8333, 0.3838], ["Ga", 0.0, 0.0, 0.3838], ["Ga", 0.1667, 0.3333, 0.3838], ["Ga", 0.3333, 0.6667, 0.3838], ["Ga", 0.3333, 0.1667, 0.3838], ["Ga", 0.5, 0.5, 0.3838], ["Ga", 0.6667, 0.8333, 0.3838], ["Ga", 0.5, 0.0, 0.3838], ["Ga", 0.6667, 0.3333, 0.3838], ["Ga", 0.8333, 0.6667, 0.3838], ["Ga", 0.8333, 0.1667, 0.3838], ["N", 0.1667, 0.6667, 0.3699], ["N", 0.3333, 1.0, 0.3699], ["N", 0.1667, 0.1667, 0.3699], ["N", 0.3333, 0.5, 0.3699], ["N", 0.5, 0.8333, 0.3699], ["N", 0.5, 0.3333, 0.3699], ["N", 0.6667, 0.6667, 0.3699], ["N", 0.8333, 1.0, 0.3699], ["N", 0.6667, 0.1667, 0.3699], ["N", 0.8333, 0.5, 0.3699], ["N", 0.0, 0.8333, 0.3699], ["N", 1.0, 0.3333, 0.3699], ["H", 0.3333, 1.0, 0.3477], ["H", 0.1667, 0.1667, 0.3477], ["H", 0.3333, 0.5, 0.3477], ["H", 0.5, 0.8333, 0.3477], ["H", 0.6667, 0.6667, 0.3477], ["H", 0.6667, 0.1667, 0.3477], ["H", 0.8333, 0.5, 0.3477], ["H", 0.0, 0.8333, 0.3477], ["H", 1.0, 0.3333, 0.3477], ["Ga", 0.001, 0.4995, 0.9978], ["Ga", 0.1636, 0.8271, 0.9975], ["Ga", 0.0008, 0.9983, 0.0006], ["Ga", 0.168, 0.3349, 0.0018], ["Ga", 0.3375, 0.672, 0.0009], ["Ga", 0.3329, 0.1628, 0.0013], ["Ga", 0.4981, 0.4997, 0.0005], ["Ga", 0.6695, 0.839, 0.0035], ["Ga", 0.4993, 0.9995, 0.9989], ["Ga", 0.6629, 0.3313, 0.9972], ["Ga", 0.8355, 0.6656, 0.0005], ["Ga", 0.8306, 0.168, 0.0011], ["N", 0.1664, 0.6647, 0.0134], ["N", 0.3311, 0.9934, 0.0132], ["N", 0.1675, 0.1667, 0.0144], ["N", 0.3347, 0.5033, 0.0143], ["N", 0.5008, 0.8372, 0.0152], ["N", 0.5, 0.3335, 0.0136], ["N", 0.6674, 0.667, 0.0138], ["N", 0.8379, 0.005, 0.0148], ["N", 0.6627, 0.1664, 0.0135], ["N", 0.8316, 0.4953, 0.0125], ["N", 0.0008, 0.8321, 0.014], ["N", 0.9988, 0.3342, 0.014], ["Ga", 0.1661, 0.6665, 0.0558], ["Ga", 0.3329, 0.9981, 0.0559], ["Ga", 0.1668, 0.1665, 0.0567], ["Ga", 0.3339, 0.5008, 0.0567], ["Ga", 0.4995, 0.8342, 0.057], ["Ga", 0.5008, 0.3334, 0.0561], ["Ga", 0.667, 0.6662, 0.0565], ["Ga", 0.8348, 0.0014, 0.057], ["Ga", 0.6656, 0.1667, 0.056], ["Ga", 0.8331, 0.4985, 0.0555], ["Ga", 0.0007, 0.8332, 0.0563], ["Ga", 0.9998, 0.3341, 0.0563], ["N", 0.0, 0.5, 0.0703], ["N", 0.1667, 0.8333, 0.0703], ["N", 0.0, 0.0, 0.0703], ["N", 0.1667, 0.3333, 0.0703], ["N", 0.3333, 0.6667, 0.0703], ["N", 0.3333, 0.1667, 0.0703], ["N", 0.5, 0.5, 0.0703], ["N", 0.6667, 0.8333, 0.0703], ["N", 0.5, 0.0, 0.0703], ["N", 0.6667, 0.3333, 0.0703], ["N", 0.8333, 0.6667, 0.0703], ["N", 0.8333, 0.1667, 0.0703], ["Ga", 0.0, 0.5, 0.1128], ["Ga", 0.1667, 0.8333, 0.1128], ["Ga", 0.0, 0.0, 0.1128], ["Ga", 0.1667, 0.3333, 0.1128], ["Ga", 0.3333, 0.6667, 0.1128], ["Ga", 0.3333, 0.1667, 0.1128], ["Ga", 0.5, 0.5, 0.1128], ["Ga", 0.6667, 0.8333, 0.1128], ["Ga", 0.5, 0.0, 0.1128], ["Ga", 0.6667, 0.3333, 0.1128], ["Ga", 0.8333, 0.6667, 0.1128], ["Ga", 0.8333, 0.1667, 0.1128], ["N", 0.1667, 0.6667, 0.1267], ["N", 0.3333, 1.0, 0.1267], ["N", 0.1667, 0.1667, 0.1267], ["N", 0.3333, 0.5, 0.1267], ["N", 0.5, 0.8333, 0.1267], ["N", 0.5, 0.3333, 0.1267], ["N", 0.6667, 0.6667, 0.1267], ["N", 0.8333, 1.0, 0.1267], ["N", 0.6667, 0.1667, 0.1267], ["N", 0.8333, 0.5, 0.1267], ["N", 0.0, 0.8333, 0.1267], ["N", 1.0, 0.3333, 0.1267], ["Ga", 0.1667, 0.6667, 0.1692], ["Ga", 0.3333, 1.0, 0.1692], ["Ga", 0.1667, 0.1667, 0.1692], ["Ga", 0.3333, 0.5, 0.1692], ["Ga", 0.5, 0.8333, 0.1692], ["Ga", 0.5, 0.3333, 0.1692], ["Ga", 0.6667, 0.6667, 0.1692], ["Ga", 0.8333, 1.0, 0.1692], ["Ga", 0.6667, 0.1667, 0.1692], ["Ga", 0.8333, 0.5, 0.1692], ["Ga", 0.0, 0.8333, 0.1692], ["Ga", 1.0, 0.3333, 0.1692], ["N", 0.0, 0.5, 0.1832], ["N", 0.1667, 0.8333, 0.1832], ["N", 0.0, 0.0, 0.1832], ["N", 0.1667, 0.3333, 0.1832], ["N", 0.3333, 0.6667, 0.1832], ["N", 0.3333, 0.1667, 0.1832], ["N", 0.5, 0.5, 0.1832], ["N", 0.6667, 0.8333, 0.1832], ["N", 0.5, 0.0, 0.1832], ["N", 0.6667, 0.3333, 0.1832], ["N", 0.8333, 0.6667, 0.1832], ["N", 0.8333, 0.1667, 0.1832], ["Ga", 0.0, 0.5, 0.2257], ["Ga", 0.1667, 0.8333, 0.2257], ["Ga", 0.0, 0.0, 0.2257], ["Ga", 0.1667, 0.3333, 0.2257], ["Ga", 0.3333, 0.6667, 0.2257], ["Ga", 0.3333, 0.1667, 0.2257], ["Ga", 0.5, 0.5, 0.2257], ["Ga", 0.6667, 0.8333, 0.2257], ["Ga", 0.5, 0.0, 0.2257], ["Ga", 0.6667, 0.3333, 0.2257], ["Ga", 0.8333, 0.6667, 0.2257], ["Ga", 0.8333, 0.1667, 0.2257], ["N", 0.1667, 0.6667, 0.2396], ["N", 0.3333, 1.0, 0.2396], ["N", 0.1667, 0.1667, 0.2396], ["N", 0.3333, 0.5, 0.2396], ["N", 0.5, 0.8333, 0.2396], ["N", 0.5, 0.3333, 0.2396], ["N", 0.6667, 0.6667, 0.2396], ["N", 0.8333, 1.0, 0.2396], ["N", 0.6667, 0.1667, 0.2396], ["N", 0.8333, 0.5, 0.2396], ["N", 0.0, 0.8333, 0.2396], ["N", 1.0, 0.3333, 0.2396], ["H", 0.3333, 1.0, 0.2617], ["H", 0.1667, 0.1667, 0.2617], ["H", 0.3333, 0.5, 0.2617], ["H", 0.5, 0.8333, 0.2617], ["H", 0.6667, 0.6667, 0.2617], ["H", 0.6667, 0.1667, 0.2617], ["H", 0.8333, 0.5, 0.2617], ["H", 0.0, 0.8333, 0.2617], ["H", 1.0, 0.3333, 0.2617], ["O", 0.1468, 0.8134, 0.6527], ["Y", 0.1924, 0.0227, 0.6757], ["O", 0.5768, 0.8344, 0.7781], ["O", 0.2891, 0.9071, 0.8755], ["O", 0.9908, 0.1987, 0.7046], ["O", 0.8845, 0.6159, 0.8081], ["O", 0.4214, 0.4776, 0.8607], ["O", 0.6422, 0.3352, 0.6514], ["O", 0.2722, 0.2265, 0.7146], ["O", 0.6977, 0.837, 0.647], ["O", 0.0373, 0.6753, 0.8608], ["O", 0.6645, 0.8517, 0.964], ["O", 0.7701, 0.6776, 0.7595], ["Y", 0.9977, 0.1758, 0.9392], ["Y", 0.6901, 0.968, 0.8191], ["Y", 0.2526, 0.9909, 0.8045], ["O", 0.6193, 0.6256, 0.8173], ["O", 0.489, 0.9836, 0.6525], ["Y", 0.2099, 0.3525, 0.8776], ["O", 0.0401, 0.1481, 0.7587], ["O", 0.1647, 0.3442, 0.9619], ["Y", 0.4414, 0.3146, 0.9336], ["O", 0.7042, 0.4503, 0.8489], ["O", 0.5261, 0.9983, 0.9568], ["Y", 0.4629, 0.3541, 0.6813], ["Y", 0.5896, 0.652, 0.7284], ["Y", 0.3563, 0.8066, 0.6809], ["Y", 0.4799, 0.3641, 0.8313], ["O", 0.7345, 0.7318, 0.6935], ["O", 0.8291, 0.6583, 0.9604], ["O", 0.5818, 0.447, 0.7241], ["Al", 0.8889, 0.5498, 0.8426], ["Al", 0.9608, 0.0127, 0.8445], ["O", 0.2899, 0.9305, 0.7089], ["Al", 0.4352, 0.0689, 0.7288], ["O", 0.7912, 0.9082, 0.8586], ["O", 0.0833, 0.4008, 0.7649], ["Y", 0.7923, 0.4876, 0.7282], ["O", 0.6758, 0.583, 0.9009], ["Al", 0.3115, 0.5248, 0.668], ["O", 0.7569, 0.9408, 0.7315], ["Y", 0.8738, 0.2337, 0.7457], ["O", 0.5227, 0.2832, 0.8916], ["Al", 0.6835, 0.4394, 0.8869], ["O", 0.1688, 0.6763, 0.7516], ["O", 0.8278, 0.3289, 0.7055], ["Y", 0.0647, 0.572, 0.7915], ["Y", 0.8972, 0.9198, 0.7662], ["O", 0.1414, 0.8123, 0.9578], ["Y", 0.4112, 0.3157, 0.7574], ["O", 0.4603, 0.1545, 0.8292], ["Y", 0.2615, 0.7018, 0.8536], ["Y", 0.8484, 0.9681, 0.6835], ["O", 0.4915, 0.1933, 0.7015], ["Y", 0.598, 0.705, 0.8698], ["O", 0.0288, 0.3194, 0.906], ["O", 0.1927, 0.5588, 0.69], ["O", 0.2279, 0.7881, 0.8123], ["O", 0.6789, 0.1451, 0.9057], ["Al", 0.6893, 0.6804, 0.658], ["O", 0.0933, 0.9669, 0.8453], ["O", 0.8201, 0.1767, 0.9606], ["O", 0.3301, 0.189, 0.649], ["Y", 0.9983, 0.3583, 0.6739], ["Al", 0.5191, 0.8393, 0.9449], ["O", 0.0339, 0.2007, 0.8502], ["Al", 0.9785, 0.6613, 0.6637], ["O", 0.3688, 0.6755, 0.6469], ["O", 0.0053, 0.0027, 0.9603], ["O", 0.4022, 0.5134, 0.6977], ["O", 0.8282, 0.1626, 0.6524], ["O", 0.5301, 0.5312, 0.6475], ["Y", 0.8632, 0.2768, 0.8751], ["O", 0.0793, 0.9017, 0.7732], ["O", 0.2147, 0.5196, 0.8187], ["Y", 0.6467, 0.1763, 0.6763], ["O", 0.3348, 0.1448, 0.9618], ["Y", 0.0992, 0.2732, 0.801], ["O", 0.384, 0.099, 0.7624], ["O", 0.8427, 0.4075, 0.7659], ["O", 0.2434, 0.5649, 0.8905], ["O", 0.3634, 0.7001, 0.9605], ["Y", 0.9557, 0.6357, 0.9287], ["Al", 0.0971, 0.1488, 0.7236], ["Y", 0.6674, 0.6835, 0.9406], ["O", 0.8428, 0.4528, 0.8967], ["O", 0.1877, 0.3728, 0.6496], ["Al", 0.6696, 0.1654, 0.9432], ["O", 0.4975, 0.4997, 0.9598], ["Al", 0.5903, 0.9097, 0.7432], ["O", 0.0123, 0.0019, 0.6512], ["Y", 0.2535, 0.5503, 0.7347], ["O", 0.8371, 0.6679, 0.6462], ["O", 0.9106, 0.0162, 0.8079], ["Y", 0.7093, 0.2819, 0.8056], ["Y", 0.5037, 0.0891, 0.8715], ["O", 0.9148, 0.4084, 0.8324], ["O", 0.4087, 0.5226, 0.7611], ["O", 0.0292, 0.9702, 0.7124], ["Y", 0.437, 0.6374, 0.8024], ["O", 0.7521, 0.1338, 0.7848], ["O", 0.2232, 0.2135, 0.9123], ["Y", 0.1628, 0.9916, 0.9349], ["O", 0.9623, 0.6547, 0.7016], ["O", 0.4901, 0.7873, 0.8413], ["Al", 0.1073, 0.8531, 0.8701], ["O", 0.5858, 0.053, 0.7287], ["Y", 0.1966, 0.5243, 0.936], ["Al", 0.7252, 0.5886, 0.7936], ["O", 0.4591, 0.7688, 0.7213], ["O", 0.0203, 0.5175, 0.9575], ["O", 0.026, 0.8365, 0.9037], ["O", 0.294, 0.2714, 0.8013], ["O", 0.5543, 0.7734, 0.9128], ["O", 0.6365, 0.2977, 0.9568], ["Y", 0.1012, 0.8116, 0.7343], ["O", 0.6008, 0.4043, 0.7889], ["O", 0.6896, 0.1343, 0.8448], ["O", 0.9814, 0.518, 0.6477]]}, "structure_after_r2scan": {"lattice_angstrom": [[9.567, 5.524, 0.0], [-9.567, 5.524, 0.0], [0.0, 0.0, 46.036]], "sites_fractional": [["Ga", 0.9983, 0.5025, 0.6082], ["Ga", 0.1666, 0.8326, 0.6105], ["Ga", 0.0014, 0.0019, 0.6113], ["Ga", 0.1706, 0.3369, 0.6098], ["Ga", 0.3393, 0.669, 0.6076], ["Ga", 0.3344, 0.1722, 0.6097], ["Ga", 0.5038, 0.5032, 0.6075], ["Ga", 0.6703, 0.8393, 0.6082], ["Ga", 0.4983, 0.9985, 0.612], ["Ga", 0.6643, 0.3369, 0.6117], ["Ga", 0.8362, 0.6678, 0.6056], ["Ga", 0.8314, 0.1653, 0.6114], ["N", 0.1695, 0.6688, 0.5958], ["N", 0.3326, 0.0008, 0.5973], ["N", 0.1658, 0.1688, 0.5959], ["N", 0.336, 0.501, 0.5946], ["N", 0.5035, 0.8385, 0.5951], ["N", 0.5005, 0.3351, 0.5951], ["N", 0.6698, 0.671, 0.5942], ["N", 0.8382, 0.0054, 0.5957], ["N", 0.6649, 0.1675, 0.5975], ["N", 0.8303, 0.4977, 0.5944], ["N", 0.0044, 0.8372, 0.5955], ["N", 0.9997, 0.334, 0.5969], ["Ga", 0.167, 0.6674, 0.5531], ["Ga", 0.3336, 0.0001, 0.554], ["Ga", 0.1663, 0.1669, 0.5536], ["Ga", 0.3334, 0.4996, 0.5526], ["Ga", 0.5009, 0.835, 0.553], ["Ga", 0.5005, 0.3333, 0.5531], ["Ga", 0.6667, 0.6673, 0.5523], ["Ga", 0.8348, 0.0015, 0.5535], ["Ga", 0.6663, 0.1668, 0.5544], ["Ga", 0.832, 0.4984, 0.5526], ["Ga", 0.0016, 0.8351, 0.5531], ["Ga", 0.9996, 0.3326, 0.5538], ["N", 0.0, 0.5, 0.5392], ["N", 0.1667, 0.8333, 0.5392], ["N", 0.0, 0.0, 0.5392], ["N", 0.1667, 0.3333, 0.5392], ["N", 0.3333, 0.6667, 0.5392], ["N", 0.3333, 0.1667, 0.5392], ["N", 0.5, 0.5, 0.5392], ["N", 0.6667, 0.8333, 0.5392], ["N", 0.5, 0.0, 0.5392], ["N", 0.6667, 0.3333, 0.5392], ["N", 0.8333, 0.6667, 0.5392], ["N", 0.8333, 0.1667, 0.5392], ["Ga", 0.0, 0.5, 0.4966], ["Ga", 0.1667, 0.8333, 0.4966], ["Ga", 0.0, 0.0, 0.4966], ["Ga", 0.1667, 0.3333, 0.4966], ["Ga", 0.3333, 0.6667, 0.4966], ["Ga", 0.3333, 0.1667, 0.4966], ["Ga", 0.5, 0.5, 0.4966], ["Ga", 0.6667, 0.8333, 0.4966], ["Ga", 0.5, 0.0, 0.4966], ["Ga", 0.6667, 0.3333, 0.4966], ["Ga", 0.8333, 0.6667, 0.4966], ["Ga", 0.8333, 0.1667, 0.4966], ["N", 0.1667, 0.6667, 0.4827], ["N", 0.3333, 1.0, 0.4827], ["N", 0.1667, 0.1667, 0.4827], ["N", 0.3333, 0.5, 0.4827], ["N", 0.5, 0.8333, 0.4827], ["N", 0.5, 0.3333, 0.4827], ["N", 0.6667, 0.6667, 0.4827], ["N", 0.8333, 1.0, 0.4827], ["N", 0.6667, 0.1667, 0.4827], ["N", 0.8333, 0.5, 0.4827], ["N", 0.0, 0.8333, 0.4827], ["N", 1.0, 0.3333, 0.4827], ["Ga", 0.1667, 0.6667, 0.4402], ["Ga", 0.3333, 1.0, 0.4402], ["Ga", 0.1667, 0.1667, 0.4402], ["Ga", 0.3333, 0.5, 0.4402], ["Ga", 0.5, 0.8333, 0.4402], ["Ga", 0.5, 0.3333, 0.4402], ["Ga", 0.6667, 0.6667, 0.4402], ["Ga", 0.8333, 1.0, 0.4402], ["Ga", 0.6667, 0.1667, 0.4402], ["Ga", 0.8333, 0.5, 0.4402], ["Ga", 0.0, 0.8333, 0.4402], ["Ga", 1.0, 0.3333, 0.4402], ["N", 0.0, 0.5, 0.4263], ["N", 0.1667, 0.8333, 0.4263], ["N", 0.0, 0.0, 0.4263], ["N", 0.1667, 0.3333, 0.4263], ["N", 0.3333, 0.6667, 0.4263], ["N", 0.3333, 0.1667, 0.4263], ["N", 0.5, 0.5, 0.4263], ["N", 0.6667, 0.8333, 0.4263], ["N", 0.5, 0.0, 0.4263], ["N", 0.6667, 0.3333, 0.4263], ["N", 0.8333, 0.6667, 0.4263], ["N", 0.8333, 0.1667, 0.4263], ["Ga", 0.0, 0.5, 0.3838], ["Ga", 0.1667, 0.8333, 0.3838], ["Ga", 0.0, 0.0, 0.3838], ["Ga", 0.1667, 0.3333, 0.3838], ["Ga", 0.3333, 0.6667, 0.3838], ["Ga", 0.3333, 0.1667, 0.3838], ["Ga", 0.5, 0.5, 0.3838], ["Ga", 0.6667, 0.8333, 0.3838], ["Ga", 0.5, 0.0, 0.3838], ["Ga", 0.6667, 0.3333, 0.3838], ["Ga", 0.8333, 0.6667, 0.3838], ["Ga", 0.8333, 0.1667, 0.3838], ["N", 0.1667, 0.6667, 0.3699], ["N", 0.3333, 1.0, 0.3699], ["N", 0.1667, 0.1667, 0.3699], ["N", 0.3333, 0.5, 0.3699], ["N", 0.5, 0.8333, 0.3699], ["N", 0.5, 0.3333, 0.3699], ["N", 0.6667, 0.6667, 0.3699], ["N", 0.8333, 1.0, 0.3699], ["N", 0.6667, 0.1667, 0.3699], ["N", 0.8333, 0.5, 0.3699], ["N", 0.0, 0.8333, 0.3699], ["N", 1.0, 0.3333, 0.3699], ["H", 0.3333, 1.0, 0.3477], ["H", 0.1667, 0.1667, 0.3477], ["H", 0.3333, 0.5, 0.3477], ["H", 0.5, 0.8333, 0.3477], ["H", 0.6667, 0.6667, 0.3477], ["H", 0.6667, 0.1667, 0.3477], ["H", 0.8333, 0.5, 0.3477], ["H", 0.0, 0.8333, 0.3477], ["H", 1.0, 0.3333, 0.3477], ["Ga", 0.0021, 0.4999, 0.9977], ["Ga", 0.1641, 0.8274, 0.9974], ["Ga", 0.0013, 0.9983, 0.0003], ["Ga", 0.169, 0.3353, 0.0017], ["Ga", 0.3382, 0.6727, 0.001], ["Ga", 0.3333, 0.1628, 0.0009], ["Ga", 0.4984, 0.5, 0.0002], ["Ga", 0.67, 0.8389, 0.0034], ["Ga", 0.5003, 0.9996, 0.999], ["Ga", 0.6635, 0.3312, 0.9973], ["Ga", 0.8357, 0.6653, 0.0005], ["Ga", 0.8312, 0.1682, 0.001], ["N", 0.167, 0.6652, 0.0134], ["N", 0.3321, 0.994, 0.0131], ["N", 0.1681, 0.1667, 0.0142], ["N", 0.3353, 0.5038, 0.0143], ["N", 0.5017, 0.8376, 0.0152], ["N", 0.5003, 0.3336, 0.0134], ["N", 0.6678, 0.6669, 0.0138], ["N", 0.8386, 0.0051, 0.0147], ["N", 0.6634, 0.1665, 0.0136], ["N", 0.8327, 0.4954, 0.0124], ["N", 0.0012, 0.8322, 0.0139], ["N", 0.9998, 0.3344, 0.0139], ["Ga", 0.1662, 0.6666, 0.0558], ["Ga", 0.3329, 0.9981, 0.0557], ["Ga", 0.1668, 0.1666, 0.0565], ["Ga", 0.3339, 0.5008, 0.0566], ["Ga", 0.4996, 0.8343, 0.057], ["Ga", 0.5007, 0.3334, 0.0559], ["Ga", 0.667, 0.6661, 0.0564], ["Ga", 0.835, 0.0015, 0.0568], ["Ga", 0.6656, 0.1667, 0.056], ["Ga", 0.8332, 0.4985, 0.0554], ["Ga", 0.0007, 0.8333, 0.0561], ["Ga", 0.9998, 0.3342, 0.0562], ["N", 0.0, 0.5, 0.0703], ["N", 0.1667, 0.8333, 0.0703], ["N", 0.0, 0.0, 0.0703], ["N", 0.1667, 0.3333, 0.0703], ["N", 0.3333, 0.6667, 0.0703], ["N", 0.3333, 0.1667, 0.0703], ["N", 0.5, 0.5, 0.0703], ["N", 0.6667, 0.8333, 0.0703], ["N", 0.5, 0.0, 0.0703], ["N", 0.6667, 0.3333, 0.0703], ["N", 0.8333, 0.6667, 0.0703], ["N", 0.8333, 0.1667, 0.0703], ["Ga", 0.0, 0.5, 0.1128], ["Ga", 0.1667, 0.8333, 0.1128], ["Ga", 0.0, 0.0, 0.1128], ["Ga", 0.1667, 0.3333, 0.1128], ["Ga", 0.3333, 0.6667, 0.1128], ["Ga", 0.3333, 0.1667, 0.1128], ["Ga", 0.5, 0.5, 0.1128], ["Ga", 0.6667, 0.8333, 0.1128], ["Ga", 0.5, 0.0, 0.1128], ["Ga", 0.6667, 0.3333, 0.1128], ["Ga", 0.8333, 0.6667, 0.1128], ["Ga", 0.8333, 0.1667, 0.1128], ["N", 0.1667, 0.6667, 0.1267], ["N", 0.3333, 1.0, 0.1267], ["N", 0.1667, 0.1667, 0.1267], ["N", 0.3333, 0.5, 0.1267], ["N", 0.5, 0.8333, 0.1267], ["N", 0.5, 0.3333, 0.1267], ["N", 0.6667, 0.6667, 0.1267], ["N", 0.8333, 1.0, 0.1267], ["N", 0.6667, 0.1667, 0.1267], ["N", 0.8333, 0.5, 0.1267], ["N", 0.0, 0.8333, 0.1267], ["N", 1.0, 0.3333, 0.1267], ["Ga", 0.1667, 0.6667, 0.1692], ["Ga", 0.3333, 1.0, 0.1692], ["Ga", 0.1667, 0.1667, 0.1692], ["Ga", 0.3333, 0.5, 0.1692], ["Ga", 0.5, 0.8333, 0.1692], ["Ga", 0.5, 0.3333, 0.1692], ["Ga", 0.6667, 0.6667, 0.1692], ["Ga", 0.8333, 1.0, 0.1692], ["Ga", 0.6667, 0.1667, 0.1692], ["Ga", 0.8333, 0.5, 0.1692], ["Ga", 0.0, 0.8333, 0.1692], ["Ga", 1.0, 0.3333, 0.1692], ["N", 0.0, 0.5, 0.1832], ["N", 0.1667, 0.8333, 0.1832], ["N", 0.0, 0.0, 0.1832], ["N", 0.1667, 0.3333, 0.1832], ["N", 0.3333, 0.6667, 0.1832], ["N", 0.3333, 0.1667, 0.1832], ["N", 0.5, 0.5, 0.1832], ["N", 0.6667, 0.8333, 0.1832], ["N", 0.5, 0.0, 0.1832], ["N", 0.6667, 0.3333, 0.1832], ["N", 0.8333, 0.6667, 0.1832], ["N", 0.8333, 0.1667, 0.1832], ["Ga", 0.0, 0.5, 0.2257], ["Ga", 0.1667, 0.8333, 0.2257], ["Ga", 0.0, 0.0, 0.2257], ["Ga", 0.1667, 0.3333, 0.2257], ["Ga", 0.3333, 0.6667, 0.2257], ["Ga", 0.3333, 0.1667, 0.2257], ["Ga", 0.5, 0.5, 0.2257], ["Ga", 0.6667, 0.8333, 0.2257], ["Ga", 0.5, 0.0, 0.2257], ["Ga", 0.6667, 0.3333, 0.2257], ["Ga", 0.8333, 0.6667, 0.2257], ["Ga", 0.8333, 0.1667, 0.2257], ["N", 0.1667, 0.6667, 0.2396], ["N", 0.3333, 1.0, 0.2396], ["N", 0.1667, 0.1667, 0.2396], ["N", 0.3333, 0.5, 0.2396], ["N", 0.5, 0.8333, 0.2396], ["N", 0.5, 0.3333, 0.2396], ["N", 0.6667, 0.6667, 0.2396], ["N", 0.8333, 1.0, 0.2396], ["N", 0.6667, 0.1667, 0.2396], ["N", 0.8333, 0.5, 0.2396], ["N", 0.0, 0.8333, 0.2396], ["N", 1.0, 0.3333, 0.2396], ["H", 0.3333, 1.0, 0.2617], ["H", 0.1667, 0.1667, 0.2617], ["H", 0.3333, 0.5, 0.2617], ["H", 0.5, 0.8333, 0.2617], ["H", 0.6667, 0.6667, 0.2617], ["H", 0.6667, 0.1667, 0.2617], ["H", 0.8333, 0.5, 0.2617], ["H", 0.0, 0.8333, 0.2617], ["H", 1.0, 0.3333, 0.2617], ["O", 0.1463, 0.8119, 0.6527], ["Y", 0.1918, 0.0208, 0.6761], ["O", 0.5725, 0.8337, 0.7783], ["O", 0.2851, 0.903, 0.8762], ["O", 0.9868, 0.195, 0.7047], ["O", 0.8803, 0.6108, 0.8086], ["O", 0.4199, 0.4726, 0.8614], ["O", 0.6413, 0.3325, 0.6513], ["O", 0.2694, 0.2272, 0.7151], ["O", 0.6969, 0.8342, 0.6473], ["O", 0.0353, 0.6714, 0.8608], ["O", 0.6645, 0.8498, 0.964], ["O", 0.7683, 0.6735, 0.7595], ["Y", 0.0003, 0.1774, 0.939], ["Y", 0.6876, 0.9651, 0.8193], ["Y", 0.2501, 0.9874, 0.8047], ["O", 0.6153, 0.6222, 0.817], ["O", 0.4853, 0.9807, 0.6526], ["Y", 0.2063, 0.3497, 0.8769], ["O", 0.0358, 0.145, 0.7589], ["O", 0.1681, 0.3458, 0.9618], ["Y", 0.4375, 0.3152, 0.9332], ["O", 0.6999, 0.4454, 0.8492], ["O", 0.5279, 0.9984, 0.9571], ["Y", 0.4605, 0.3519, 0.6816], ["Y", 0.5869, 0.6492, 0.7284], ["Y", 0.3518, 0.8026, 0.681], ["Y", 0.476, 0.3605, 0.8311], ["O", 0.7333, 0.7265, 0.6937], ["O", 0.8279, 0.656, 0.9605], ["O", 0.5793, 0.4433, 0.7244], ["Al", 0.8851, 0.5456, 0.8432], ["Al", 0.9576, 0.0072, 0.8444], ["O", 0.2874, 0.9268, 0.7094], ["Al", 0.4333, 0.0658, 0.729], ["O", 0.7878, 0.902, 0.8584], ["O", 0.0803, 0.3985, 0.7652], ["Y", 0.7914, 0.4874, 0.7282], ["O", 0.6702, 0.578, 0.9009], ["Al", 0.309, 0.5219, 0.6681], ["O", 0.7521, 0.9346, 0.7314], ["Y", 0.8701, 0.2318, 0.7457], ["O", 0.5208, 0.2784, 0.8923], ["Al", 0.6799, 0.4354, 0.8872], ["O", 0.1631, 0.6718, 0.7518], ["O", 0.8252, 0.3276, 0.7055], ["Y", 0.0615, 0.5679, 0.792], ["Y", 0.8937, 0.9164, 0.7662], ["O", 0.1416, 0.8128, 0.9577], ["Y", 0.408, 0.3131, 0.7575], ["O", 0.4547, 0.1508, 0.8298], ["Y", 0.2595, 0.6989, 0.8535], ["Y", 0.8471, 0.964, 0.6838], ["O", 0.486, 0.1878, 0.7014], ["Y", 0.5931, 0.6999, 0.8697], ["O", 0.0278, 0.3174, 0.9055], ["O", 0.1902, 0.5554, 0.6901], ["O", 0.227, 0.7851, 0.8122], ["O", 0.6779, 0.1426, 0.9059], ["Al", 0.6881, 0.6773, 0.6582], ["O", 0.0899, 0.9612, 0.8453], ["O", 0.8218, 0.1765, 0.9606], ["O", 0.3288, 0.1865, 0.6492], ["Y", 0.9955, 0.3551, 0.6742], ["Al", 0.5201, 0.8392, 0.945], ["O", 0.0306, 0.1946, 0.85], ["Al", 0.9781, 0.6599, 0.6638], ["O", 0.366, 0.6726, 0.647], ["O", 0.0071, 0.0035, 0.96], ["O", 0.4014, 0.5123, 0.6976], ["O", 0.8258, 0.1618, 0.6522], ["O", 0.5293, 0.5286, 0.6475], ["Y", 0.8591, 0.274, 0.8753], ["O", 0.0761, 0.8992, 0.7736], ["O", 0.2126, 0.5172, 0.8191], ["Y", 0.6442, 0.1738, 0.6764], ["O", 0.3329, 0.1455, 0.9614], ["Y", 0.0939, 0.2682, 0.8009], ["O", 0.3813, 0.0965, 0.7625], ["O", 0.839, 0.4045, 0.7659], ["O", 0.2448, 0.563, 0.8904], ["O", 0.3645, 0.701, 0.9607], ["Y", 0.9546, 0.6329, 0.9289], ["Al", 0.0941, 0.1471, 0.7238], ["Y", 0.6686, 0.6836, 0.9401], ["O", 0.8409, 0.4519, 0.8965], ["O", 0.1854, 0.3708, 0.6496], ["Al", 0.6709, 0.1655, 0.9434], ["O", 0.4976, 0.5005, 0.9596], ["Al", 0.5869, 0.9066, 0.7432], ["O", 0.0119, 0.9994, 0.6513], ["Y", 0.2499, 0.5473, 0.7349], ["O", 0.8367, 0.6664, 0.6462], ["O", 0.907, 0.0103, 0.808], ["Y", 0.7082, 0.2801, 0.8059], ["Y", 0.5003, 0.0852, 0.8717], ["O", 0.9121, 0.4052, 0.8327], ["O", 0.4064, 0.5211, 0.761], ["O", 0.0283, 0.969, 0.7128], ["Y", 0.4338, 0.635, 0.8022], ["O", 0.7555, 0.1337, 0.7856], ["O", 0.2203, 0.2124, 0.9121], ["Y", 0.1627, 0.9901, 0.9342], ["O", 0.9628, 0.6545, 0.7015], ["O", 0.4872, 0.7834, 0.8413], ["Al", 0.1036, 0.8484, 0.8703], ["O", 0.5854, 0.0523, 0.7293], ["Y", 0.2011, 0.5255, 0.9358], ["Al", 0.7223, 0.585, 0.7937], ["O", 0.4553, 0.7663, 0.7215], ["O", 0.0225, 0.5166, 0.9574], ["O", 0.0215, 0.8321, 0.9038], ["O", 0.2909, 0.2714, 0.8012], ["O", 0.5527, 0.7722, 0.9128], ["O", 0.6378, 0.2975, 0.957], ["Y", 0.0987, 0.8099, 0.7348], ["O", 0.5979, 0.4008, 0.7889], ["O", 0.6857, 0.1315, 0.8449], ["O", 0.9809, 0.5164, 0.6478]]}, "definitions": "The barrier for holes is the channel's valence edge less the insulator's, and that for electrons is the insulator's conduction edge less the channel's. By our own rule, the glass's valence edge passes over one filled level for every 20 anions, which in oxides usually puts it 0.2 to 0.7 eV under the highest, and with nitrogen can put it further. Its conduction edge passes over up to as many empty levels that are spread over fewer than ten atoms.", "run_times": ["r²SCAN and HSE06 on the channel's crystal (4 atoms): 11 s on 16 vCPUs (Intel Xeon).", "melt, quench and vibrations of the glass with PET-MAD, 6 runs (100 atoms): 963 to 3,438 s each on 4 vCPUs (AMD EPYC, Intel Xeon).", "r²SCAN relaxation of the glass in the DFT code, 6 runs (100 atoms): 77 to 180 s each on 16 vCPUs (AMD EPYC, Intel Xeon).", "levels of the glass in the DFT code, once with HSE06 and twice with dielectric-dependent PBE0, 6 runs (100 atoms): 174 to 291 s each on 16 vCPUs (AMD EPYC, Intel Xeon).", "melt and quench of the insulator on the channel with PET-MAD, 10 runs (287 atoms): 664 to 2,624 s each on 16 vCPUs (AMD EPYC, Intel Xeon).", "r²SCAN relaxation of the stack in the DFT code, 10 runs (377 atoms): 373 to 701 s each on 16 vCPUs (AMD EPYC, Intel Xeon)."]}